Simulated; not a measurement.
{"formula": "CaCoPoO5", "space_group": "C2/c", "property": "effective masses", "method": {"name": "r²SCAN+U without spin–orbit coupling or phonons, as the bare bands' conductivity masses, averaged over each edge's carriers at 300 K", "program": "The DFT code and BoltzTraP2 26.3.1"}, "notes": ["A carrier's mass is the harmonic mean over directions.", "The distance to the next band is the least at one k-point, among the states within 0.1 eV of the edge.", "The moments are held in their order, which a real crystal may have lost at 300 K. Another order, even of nearly the same energy, can halve or double a heavy mass.", "Values are capped at 50 mₑ. A heavier mass is only rough, and the interpolation's noise can make it far too light.", "These masses can depend strongly on the U, and with the same U two codes differed by a quarter in one of our tests. Real carriers in such a crystal may hop as small polarons, which are left out.", "The remaining notes are on the crystal's structure and ground state.", "Nearly all the compounds of Po from which the hull is built are copies of like elements' compounds, so a missing competing phase is likelier than usual.", "Without spin–orbit coupling, the gap in r²SCAN+U of a compound of Pb, Bi or Po can be far wider than the real one, as it is in PbTe and Bi₂Te₃.", "r²SCAN+U can choose the wrong magnetic order, or give one to a crystal that really has none."], "caution": "Some of these results are doubtful; see the notes after them.", "structure": {"cell": {"a": 6.837, "b": 9.443, "c": 7.652, "beta": 114.64}, "sites": [["Ca", "4e", 0, 0.3377, 0.25], ["Co", "4e", 0, 0.688, 0.25], ["Po", "4a", 0, 0, 0], ["O", "4e", 0, 0.0876, 0.25], ["O", "8f", 0.1146, 0.1973, 0.6075], ["O", "8f", 0.1856, 0.4511, 0.9243]], "relaxed_in": "r²SCAN+U (U = 2.3 eV on Co)", "starting_structure": "a guess, made by putting other elements into another crystal's structure, with its cell estimated from like compounds, by learned potentials and a fit to DFT's volumes"}, "values": {"electron_mass_mₑ": 0.5, "electron_masses_by_direction_mₑ": {"along b": 0.42, "normal to the bc plane": 0.47, "along c": 0.66}, "electron_density_of_states_mass_mₑ": 0.49, "effective_density_of_conduction_states_at_300_K_per_cm3": 8.6e+18, "distance_to_the_next_conduction_band_of_its_spin_eV": 1.13, "hole_mass_mₑ": 24, "hole_masses_by_direction_mₑ": {"at 11° from a": 16, "along b": 22, "at 11° from the normal to the ab plane": "over 50"}, "hole_density_of_states_mass_mₑ": 21, "effective_density_of_valence_states_at_300_K_per_cm3": 2.3e+21, "distance_to_the_next_valence_band_of_its_spin_eV": 0.0}, "ground_state": {"method": "r²SCAN+U", "program": "dft", "energy_above_hull_meV_per_atom": 106, "magnetic_order": "antiferromagnetic"}, "notes_on_the_results": {"notes": ["Holes: 16.2 mₑ at 11° from a, 21.9 along b and 55 at 11° from the normal to the ab plane, with a harmonic mean of 23.9. Their density-of-states mass, with all bands and valleys, is 20.6 mₑ. Two bands of one spin meet at the edge, to within 5 meV.", "The gap of these bands, 0.26 eV, is well under HSE06's, 0.87, but HSE06 can overstate the gaps of such compounds, so either may be the nearer.", "The real crystal may be a metal, without these band edges.", "The magnetic cell is twice as large as the crystal's primitive cell. That folds the bands, so the next band can be the same one, brought from another wavevector.", "The remaining notes are on the crystal's structure and ground state.", "The ground state's band edges weren't searched for again with spin–orbit coupling, so its gap with that may be too wide."], "on_the_method": {"known_error": "We have no test on magnets or on bands as narrow as its holes', whose masses depend strongly on the functional and the U, and whose real carriers often hop as small polarons."}}, "run_times": {"this_property": ["r²SCAN+U single point with band energies, 6 runs (32 atoms, 90 k-points, spin-polarised): from 62 s (bands at 1 k-point) to 5.7 min (bands at 320 k-points) on 16 vCPUs (Intel Xeon), summing to 20 min.", "BoltzTraP2, band interpolation and Boltzmann transport (32 atoms, 10 bands, 368 irreducible k-points): 4 s on 4 vCPUs (AMD EPYC).", "Together these used 5.3 vCPU-hours."]}}